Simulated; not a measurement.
{"formula": "Ti", "space_group": "P6_3/mmc", "property": "dilute substitutional solute", "of": {"solute": "In"}, "method": {"name": "r²SCAN supercell, relaxed in a fixed cell and corrected for its strain", "program": "dft", "known_error": "In pure non-magnetic metals, plain r²SCAN missed 22 measured heats of solution by 0.13 eV on average and up to 0.5, 32 changes of volume by 0.6 Å³ and up to 3.8, with transition metals' the worst, and 18 bindings with a vacancy by 0.07 eV and up to 0.2, and all three heats at saturation were 0.3 to 0.7 eV too high."}, "notes": ["Those differ slightly, which adds to the error of any difference between the runs, and can by itself fail a check.", "One atom of In took the place of one of Ti in a supercell of 48 atoms that repeats every 9.3 Å, and the atoms were relaxed in the fixed cell.", "No site between the atoms was calculated. Each relaxation kept its starting symmetry, so a lower form with less would have been missed. Zero-point motion and the entropy of vibrations are left out.", "The remaining notes are on the crystal's structure and ground state.", "A real form can lie above another if it is made at high pressure or temperature. DFT can also misrank two forms, as r²SCAN puts rutile above anatase, and hcp Co above bcc."], "caution": "Some of these results are doubtful; see the notes after them.", "values": {"replaces": "Ti", "heat_of_solution_from_its_element_eV": -0.53, "heat_of_solution_at_saturation_eV": 0.25, "change_of_volume_Å3_per_solute_atom": 3.6, "strongest_binding_with_a_neighbouring_vacancy_eV": 0.22}, "structure": {"cell": {"a": 2.936, "c": 4.638}, "sites": [["Ti", "2c", "1/3", "2/3", 0.25]], "relaxed_in": "r²SCAN", "starting_structure": "a measured one from the Crystallography Open Database"}, "ground_state": {"method": "r²SCAN", "program": "dft", "energy_above_hull_meV_per_atom": 22, "magnetic_order": "none"}, "notes_on_the_results": {"notes": ["Its heat of solution is −0.53 eV, counted from tetragonal In (space group I4/mmm), so dissolving it gives off heat. At saturation the heat is 0.25 eV, with a chemical potential, counted from the element at 0 K, of −0.78 eV for In, in equilibrium with solid Ti₃In from the Materials Project. The higher that is, the less dissolves.", "Relaxing moves the nearest atoms: 12 Ti by 0.02 Å outwards on average. By the cell's stress and the host's bulk modulus, each atom of In would swell the crystal by 3.6 Å³, or 21% of a mean atom's volume. No moment was put on the solute.", "Its binding energy with a vacancy of Ti at 2.87 Å is 0.22 eV, so they attract. There the In moves 0.06 Å towards the empty site. With other neighbours it is 0.14 eV for Ti at 2.94 Å. Each is counted from the solute and the vacancy in cells of their own, with every cell corrected for its strain.", "With the vacancy, the cell has a net moment of 0.7 μB, which the real crystal may lack, and the binding energy is that of this magnetic state.", "The remaining notes are on the crystal's structure and ground state.", "The crystal lies 22 meV per atom above another structure of this formula, one from the Materials Project in space group P6/mmm."]}, "run_times": {"this_property": ["Choice of a supercell: 3 s on 16 vCPUs (AMD EPYC).", "r²SCAN single point, 3 runs (2 atoms, 6,048 k-points): 6 to 9 s each on 4 vCPUs (AMD EPYC), summing to 24 s.", "r²SCAN single point, 5 runs: from 55 s (48 atoms, 3×3×3 k-mesh, spin-polarised) to 7.5 min (47 atoms, 252 k-points, spin-polarised) on 16 vCPUs, summing to 18 min.", "r²SCAN single point, 2 runs (47 atoms, 252 k-points, spin-polarised): 9.9 to 10 min each on 32 vCPUs (AMD EPYC).", "r²SCAN relaxation in a fixed cell, 11 runs (3×3×3 k-mesh): from 26 s (48 atoms, 3 steps) to 4.3 min (47 atoms, spin-polarised, 5 steps) on 16 vCPUs, summing to 17 min.", "r²SCAN single point (47 atoms, 3×3×3 k-mesh, spin-polarised): 33 min on 32 vCPUs (AMD EPYC).", "Together these used 38 vCPU-hours.", "Its runs, timed or not, include those on the perfect crystal, but not any shared ones behind its elements' energies and its competing phases."]}}